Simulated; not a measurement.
{"material": "amorphous La₇₈Ti₂₂ oxide", "family": "amorphous high-κ oxides", "design": {"base": "La", "second": "Ti", "second_percent": 22, "third": null, "third_percent": 0, "fourth": null, "fourth_percent": 0, "nitrogen": 0}, "nominal_atomic_percent": {"La": 29.89, "O": 61.69, "Ti": 8.43}, "method": "One cell of this glass, which learned potentials quenched from the melt and DFT then relaxed. One cell's values scatter about the glass's. Springs kept the hot anions from pairing. So fast a quench leaves more disorder than a real glass has, and the composition may really crystallise or unmix. VASP then calculated the cells in r²SCAN+rVV10 at one k-point, without spin. A cell counts as relaxed if no force is over 0.15 eV/Å. A learned potential proposes how the ions follow a strain or a field, and directions in which it slides are pinned. That can leave one cell's modulus a fifth too high. The moduli are Voigt's averages, an upper bound. Neighbours are counted within 1.32 times the cation's usual distance to its three nearest anions, and their means are over the cations. The mean bond length averages each kind of bond's median. The formation energy is from the elements' crystals and molecules, whose runs had their own cutoff and k-meshes, with no correction. The electrons' responses are plain r²SCAN's. The spectrum is of independent electrons on a finer mesh, with the empty bands raised by HSE06's shift. Tauc's line is fitted where α is 30,000 to 200,000 per cm, and no gap is given where it ends well below the cells' lowest transitions. The index is at 633 nm, from ε∞ in a finite field, with that spectrum's dispersion.", "check_against_measurements": {"summary": "Against measurements on dense films and bulk glasses of oxides and oxynitrides, this method's mean error, and its root-mean-square error in a change, were: density 1% low and 5% (45 cases); Young's modulus 18% low and 21% (29 cases); index 1% high and 3% (34 cases); dielectric constant κ 3% low and 37% (76 cases); Tauc gap 13% low and 23% (31 cases, and 1 with no value). Over amorphous materials of all sorts, they were 1% high and 2% for 50 bond lengths, and 1% high and 13% for 53 coordination numbers. No formation energy or thermal conductivity was compared.", "properties": {"density": {"bar": "met", "least_change_taken_as_resolved": "12%"}, "Young's modulus": {"bar": "missed, with an error in a change of 21% (23% among films), against a bar of 11% and 64% for predicting no change", "least_change_taken_as_resolved": "26%"}, "refractive index": {"bar": "missed, with an error in a change of 4.1% among films, against a bar of 3.5% and 19% for predicting no change", "least_change_taken_as_resolved": "7%"}, "dielectric constant κ": {"bar": "missed, with an error in a change of 37% (45% among films), against a bar of 15% and 90% for predicting no change", "least_change_taken_as_resolved": "57%"}, "Tauc gap": {"bar": "missed, with an error in a change of 23%, against a bar of 9% and 39% for predicting no change", "least_change_taken_as_resolved": "26%"}, "mean bond length": {"bar": "missed, with an error in a change of 2.7% among films, against a bar of 2% and 22% for predicting no change", "least_change_taken_as_resolved": "4%"}, "mean coordination number": {"bar": "missed, with an error in a change of 13% (15% among films), against a bar of 10% and 69% for predicting no change", "least_change_taken_as_resolved": "17%"}}}, "known_limit": "In the comparison with measurements, five of nine films with much La or Zr had a calculated κ of 1.6 to 1.8 times the measured one, though two of LaLuO₃ had a third too little. So a rise in κ that comes from adding either may not be real.", "atoms_in_the_cell": {"La": 30, "O": 61, "Ti": 8}, "density_g_per_cm3": 5.852, "youngs_modulus_gpa": 84.04, "mean_coordination": 6.289, "mean_bond_length_angstrom": 2.371, "formation_energy_ev_per_atom": -3.662, "bulk_modulus_gpa": 84.798, "shear_modulus_gpa": 31.48, "failures": [], "structure_from_the_learned_potential": {"cubic_cell_side_angstrom": 11.65, "positions_angstrom": {"La": [[5.632, 5.519, 4.581], [2.47, 4.38, 6.243], [7.448, 11.097, 0.997], [11.14, 8.249, 6.063], [1.919, 5.069, 10.362], [11.567, 10.552, 3.137], [2.173, 9.493, 0.285], [2.202, 1.679, 3.4], [8.135, 3.251, 6.415], [4.537, 10.437, 2.753], [5.151, 1.46, 6.926], [10.87, 5.051, 4.21], [8.473, 10.688, 8.583], [8.822, 6.774, 9.716], [2.435, 10.866, 6.078], [5.315, 5.092, 8.417], [4.336, 2.822, 0.347], [5.254, 7.194, 0.294], [2.357, 1.73, 9.049], [2.989, 7.932, 8.357], [5.709, 9.069, 6.378], [8.22, 8.131, 3.275], [8.021, 4.797, 1.527], [5.998, 2.12, 3.274], [8.262, 11.483, 5.077], [11.318, 1.683, 6.561], [2.448, 5.023, 2.362], [7.657, 2.343, 10.174], [4.795, 10.774, 10.07], [0.327, 1.269, 0.174]], "O": [[11.379, 1.226, 2.412], [0.481, 6.004, 6.41], [6.6, 6.311, 10.214], [9.91, 3.727, 2.532], [10.323, 3.993, 6.176], [5.346, 0.696, 1.463], [9.198, 4.935, 11.103], [9.596, 3.455, 8.748], [9.674, 6.376, 7.552], [3.173, 8.174, 2.238], [6.916, 10.195, 3.384], [2.802, 1.754, 6.762], [2.105, 2.659, 1.248], [6.674, 6.642, 2.172], [4.12, 0.496, 4.38], [0.753, 6.777, 3.254], [4.761, 4.026, 6.258], [7.256, 4.106, 3.834], [2.464, 11.508, 10.724], [3.736, 5.33, 0.452], [0.771, 3.58, 7.725], [9.771, 1.752, 4.685], [8.217, 1.126, 2.559], [3.843, 9.097, 4.768], [1.223, 9.064, 4.613], [4.633, 1.122, 9.192], [2.07, 11.074, 2.129], [0.794, 0.335, 4.91], [4.224, 3.575, 2.964], [0.602, 3.081, 10.454], [10.39, 9.577, 7.862], [11.636, 8.804, 1.171], [4.909, 7.195, 7.364], [9.274, 0.744, 7.189], [0.497, 9.073, 10.256], [0.738, 5.86, 0.704], [3.606, 3.538, 9.939], [6.802, 11.023, 6.984], [7.179, 5.411, 6.715], [9.829, 9.673, 4.48], [10.67, 11.117, 10.126], [1.269, 3.769, 4.208], [4.048, 10.101, 7.811], [1.249, 9.196, 7.466], [2.899, 5.628, 8.321], [7.204, 0.017, 10.369], [6.654, 2.971, 8.214], [6.924, 7.498, 5.054], [9.953, 10.75, 1.1], [5.598, 9.619, 0.603], [11.29, 5.455, 9.447], [0.822, 0.109, 8.019], [9.006, 8.914, 10.813], [6.854, 1.654, 5.348], [3.214, 6.271, 4.453], [3.666, 8.396, 10.508], [9.859, 2.298, 11.295], [7.797, 8.261, 7.595], [9.796, 6.6, 2.106], [9.441, 6.878, 4.987], [6.648, 3.241, 0.406]], "Ti": [[11.497, 7.032, 1.689], [10.445, 3.784, 10.293], [10.498, 9.729, 11.351], [11.145, 4.984, 7.602], [2.624, 7.957, 3.962], [8.182, 6.878, 6.438], [9.787, 1.982, 2.913], [0.196, 10.178, 8.733]]}}, "structure_relaxed_by_dft": {"cubic_cell_side_angstrom": 11.617, "positions_angstrom": {"La": [[5.602, 5.642, 4.798], [2.495, 4.509, 6.212], [7.643, 11.177, 0.941], [11.195, 8.248, 5.995], [1.857, 5.083, 10.658], [0.023, 10.541, 3.062], [2.288, 9.417, 0.209], [2.235, 1.761, 3.53], [8.246, 3.184, 6.526], [4.561, 10.453, 2.716], [5.053, 1.601, 6.523], [10.621, 4.952, 4.115], [8.488, 10.811, 8.434], [8.757, 6.79, 9.766], [2.438, 10.912, 6.114], [5.369, 4.899, 8.466], [4.249, 2.632, 0.434], [5.025, 7.133, 0.204], [2.352, 1.916, 8.794], [2.789, 7.548, 8.401], [5.601, 8.916, 6.799], [8.148, 8.127, 3.344], [7.886, 5.022, 1.431], [6.14, 2.34, 3.118], [8.286, 11.5, 4.927], [11.395, 1.859, 6.375], [2.439, 5.024, 2.494], [7.566, 2.516, 10.28], [4.728, 11.092, 9.979], [0.484, 1.216, 0.197]], "O": [[11.44, 1.293, 2.454], [0.81, 6.279, 6.875], [6.526, 6.208, 10.26], [9.836, 3.823, 2.232], [10.324, 4.29, 6.277], [5.472, 0.65, 1.421], [8.951, 4.706, 10.905], [9.589, 3.201, 8.722], [9.787, 6.568, 7.659], [3.094, 8.146, 2.301], [6.999, 10.161, 2.969], [2.576, 2.075, 6.325], [2.067, 2.753, 1.298], [6.531, 6.89, 2.052], [4.17, 0.511, 4.377], [0.58, 6.813, 3.437], [4.825, 3.979, 6.268], [7.238, 4.385, 3.71], [2.489, 0.197, 10.669], [3.789, 5.049, 0.509], [0.755, 3.651, 7.686], [9.83, 2.272, 4.521], [8.307, 1.097, 2.554], [3.96, 9.083, 4.851], [1.313, 9.119, 4.626], [3.887, 0.125, 7.876], [2.142, 11.093, 2.062], [0.79, 0.325, 4.878], [4.102, 3.488, 3.208], [0.652, 2.977, 10.358], [10.398, 9.672, 7.665], [0.044, 8.794, 1.14], [4.58, 6.764, 7.065], [9.29, 0.807, 6.893], [0.517, 9.231, 10.188], [0.652, 5.782, 0.936], [4.388, 2.572, 9.805], [6.864, 10.887, 6.729], [7.288, 5.411, 6.85], [9.836, 9.683, 4.355], [10.532, 11.115, 9.936], [1.133, 3.856, 4.248], [4.452, 9.117, 8.836], [1.377, 9.262, 7.509], [3.034, 5.056, 8.655], [7.126, 0.146, 10.262], [6.689, 2.797, 8.166], [6.919, 7.611, 5.259], [10.136, 10.902, 0.991], [4.69, 9.582, 0.307], [11.22, 5.393, 9.592], [0.821, 0.253, 7.911], [8.989, 8.923, 10.901], [6.942, 1.75, 5.174], [3.203, 6.257, 4.457], [2.835, 7.346, 10.714], [9.852, 2.202, 11.316], [7.725, 8.193, 7.824], [9.686, 6.703, 2.083], [9.432, 6.893, 5.064], [6.589, 3.227, 0.701]], "Ti": [[11.434, 7.084, 1.814], [10.409, 3.621, 10.243], [10.534, 9.76, 11.25], [11.231, 5.151, 7.704], [2.702, 8.003, 4.047], [8.227, 6.916, 6.554], [9.84, 2.106, 2.733], [0.19, 10.283, 8.625]]}}, "run_times": ["melt and quench on the learned potential PET-MAD-S 1.6 (with VASP's single points, to correct its pressure), 6 runs (99 to 102 atoms): 6,264 to 10,330 s each on 4 vCPUs (AMD EPYC).", "r²SCAN+rVV10 relaxation in VASP, 6 runs (99 to 102 atoms): 1,203 to 5,625 s each on 16 vCPUs (AMD EPYC, Intel Xeon).", "r²SCAN response to a field in VASP, 4 runs (99 to 102 atoms): 4,053 to 7,219 s each on 16 vCPUs (AMD EPYC).", "r²SCAN+rVV10 force constants in VASP, 4 runs (99 to 102 atoms): 1,349 to 3,696 s each on 16 vCPUs (AMD EPYC, Intel Xeon).", "r²SCAN+rVV10 elastic constants in VASP, 6 runs (99 to 102 atoms): 2,446 to 6,605 s each on 16 vCPUs (AMD EPYC, Intel Xeon).", "HSE06 levels in VASP, 4 runs (99 to 102 atoms): 464 to 737 s each on 16 vCPUs (AMD EPYC, Intel Xeon).", "r²SCAN optical spectrum in VASP, 4 runs (99 to 102 atoms): 1,799 to 2,475 s each on 16 vCPUs (AMD EPYC)."]}